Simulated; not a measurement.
{"material": "amorphous Al₀.₆Zr₀.₄O₁.₀₃N₀.₄₄ on GaN", "family": "amorphous insulators on GaN and silicon carbide", "design": {"channel": "GaN", "host": "Al", "guest": "Zr", "share": 0.4, "nitrogen": 0.3}, "what": "one cell of amorphous Al₀.₆Zr₀.₄O₁.₀₃N₀.₄₄", "formula": "Al29Zr19N21O50", "method": "Quenched from the melt with the learned potential PET-MAD, which also gave the vibrations, and relaxed with its cell in r²SCAN (our DFT code). The gap with vibrations is from one snapshot, so its difference from the gap at rest is noisy. A gap is at Γ. It passes over one filled level for every 20 anions, and up to as many empty ones that are spread over fewer than ten atoms. The optical permittivity is from r²SCAN in VASP.", "check_against_measurements": {"summary": "Barriers for holes were compared with 18 photoemission values from three groups, mostly of simple oxides on GaN. A change of insulator within one group's values was 0.63 eV off, against 1.03 eV for predicting no change, but among the metal oxides alone it was hardly better than predicting no change. Barriers for electrons failed the same check (1.6 eV off, no better than no change), and oxynitrides, the interface's own dipole and the other properties are unchecked.", "properties": {"barrier for holes": {"bar": "missed, with an error in a change of 0.63 eV, where 0.5 was allowed and predicting no change gives 1.03", "least_change_taken_as_resolved": "0.65 eV"}}, "failed": {"barrier for electrons": "an error in a change of 1.63 eV, against a bar of 0.50 and 1.60 for predicting no change"}}, "known_limit": "Against 12 measured cases on GaN and SiC, ten of this method's conduction edges were within about 0.8 eV, as often high as low. MgO's was about 3 eV too low, and that of an oxide of Al and Ti 1.5 eV too high. So a change in the barrier for electrons between insulators was no better than predicting none.", "caveats": ["By our own rule, a cell is partly crystallised if its cations' strongest Bragg peak is over half a perfect crystal's. Glassy ones have 0.15 to 0.4 of it, and some lie between.", "The hybrid's gaps of these glasses can miss those of real films by about 2 eV either way. Silica's is 9.9 eV against a measured 8.9 (Afanas'ev and Stesmans, 2000), and MgO's barriers on GaN are 2.3 eV for holes and 0.1 for electrons, against a measured 1.2 and 2.8 (Supardan and colleagues, 2019)."], "quench_ps": 13.8, "partly_crystallised": false, "density_g_cm3": 4.058, "optical_permittivity_zz": 4.197, "gap_ev": {"r2scan": 3.754, "hse06": 4.684, "dielectric_dependent_pbe0": 5.334, "dielectric_dependent_pbe0_with_vibrations": 4.929}, "cations": {"Al": {"anions_around": 4.138, "median_bond_angstrom": 1.833}, "Zr": {"anions_around": 6.105, "median_bond_angstrom": 2.143}}, "largest_force_left_ev_angstrom": 0.043, "structure_from_learned_potential": {"lattice_angstrom": [[11.4, 0.0, 0.0], [0.0, 11.4, 0.0], [0.0, 0.0, 11.4]], "sites_fractional": [["Al", 0.9579, 0.1679, 0.9513], ["N", 0.9973, 0.2724, 0.8301], ["Al", 0.5371, 0.129, 0.7199], ["O", 0.3447, 0.0771, 0.0118], ["N", 0.3698, 0.9093, 0.5073], ["N", 0.0476, 0.0721, 0.0612], ["O", 0.8518, 0.9972, 0.1641], ["Al", 0.7538, 0.6485, 0.8916], ["O", 0.36, 0.503, 0.6726], ["Al", 0.6553, 0.6738, 0.4697], ["N", 0.9656, 0.7773, 0.7237], ["Zr", 0.1392, 0.5148, 0.7124], ["N", 0.3364, 0.2773, 0.8136], ["N", 0.5887, 0.2091, 0.8506], ["Zr", 0.5878, 0.8604, 0.722], ["N", 0.6807, 0.4059, 0.1711], ["O", 0.4656, 0.4482, 0.2843], ["N", 0.1989, 0.6672, 0.6169], ["O", 0.5607, 0.7852, 0.5586], ["O", 0.6214, 0.7761, 0.3536], ["O", 0.6892, 0.5637, 0.3581], ["O", 0.2051, 0.8838, 0.0559], ["O", 0.4243, 0.8972, 0.2885], ["O", 0.5388, 0.5713, 0.5169], ["O", 0.439, 0.8427, 0.0403], ["Al", 0.6294, 0.4821, 0.0331], ["Zr", 0.1416, 0.2775, 0.4865], ["N", 0.9167, 0.2766, 0.0779], ["Al", 0.8887, 0.6841, 0.1217], ["Al", 0.7594, 0.3047, 0.07], ["Zr", 0.307, 0.7454, 0.9595], ["Zr", 0.3993, 0.6571, 0.6028], ["Zr", 0.9556, 0.4362, 0.9336], ["O", 0.4957, 0.3896, 0.0424], ["O", 0.2772, 0.0645, 0.246], ["O", 0.8534, 0.8875, 0.3949], ["Al", 0.7996, 0.5273, 0.6684], ["Zr", 0.7718, 0.0168, 0.5126], ["O", 0.6049, 0.9696, 0.9056], ["O", 0.1664, 0.0662, 0.8502], ["O", 0.7034, 0.6004, 0.7588], ["Al", 0.6807, 0.1039, 0.9333], ["Al", 0.7787, 0.4746, 0.2762], ["O", 0.1444, 0.4785, 0.8798], ["Zr", 0.2616, 0.9332, 0.3703], ["O", 0.7899, 0.6349, 0.5505], ["N", 0.7539, 0.41, 0.9412], ["N", 0.9029, 0.6325, 0.962], ["Al", 0.5673, 0.4788, 0.3969], ["O", 0.6522, 0.0324, 0.6677], ["Al", 0.5152, 0.8787, 0.425], ["O", 0.302, 0.3151, 0.3894], ["O", 0.7478, 0.1892, 0.5289], ["O", 0.1711, 0.9186, 0.6513], ["Al", 0.8847, 0.7523, 0.5845], ["Al", 0.4263, 0.3713, 0.7194], ["Al", 0.6507, 0.2999, 0.5669], ["Zr", 0.6135, 0.824, 0.0135], ["Al", 0.8638, 0.2517, 0.4416], ["Al", 0.3092, 0.9976, 0.628], ["N", 0.9769, 0.2719, 0.5502], ["O", 0.8731, 0.3647, 0.3335], ["Al", 0.9196, 0.3297, 0.6895], ["Al", 0.3222, 0.4624, 0.3419], ["Al", 0.1515, 0.7734, 0.1615], ["O", 0.5126, 0.2639, 0.6334], ["O", 0.633, 0.9874, 0.4064], ["O", 0.6795, 0.1758, 0.0675], ["O", 0.2705, 0.2991, 0.0552], ["N", 0.201, 0.1293, 0.5907], ["O", 0.5359, 0.4447, 0.8048], ["N", 0.9911, 0.8017, 0.1784], ["N", 0.4599, 0.7323, 0.7693], ["O", 0.9964, 0.7408, 0.475], ["N", 0.9555, 0.4945, 0.7213], ["O", 0.1787, 0.3649, 0.6384], ["N", 0.2257, 0.6561, 0.0861], ["O", 0.6072, 0.9542, 0.1466], ["Zr", 0.152, 0.646, 0.4424], ["Al", 0.9964, 0.7359, 0.8807], ["N", 0.1743, 0.7833, 0.3223], ["Zr", 0.862, 0.9296, 0.7784], ["Zr", 0.1752, 0.2145, 0.7632], ["Zr", 0.4239, 0.2382, 0.9609], ["O", 0.9517, 0.8764, 0.9336], ["O", 0.3683, 0.5766, 0.9279], ["Zr", 0.437, 0.0056, 0.1521], ["Zr", 0.9523, 0.1515, 0.2062], ["O", 0.3229, 0.5886, 0.4278], ["O", 0.835, 0.0804, 0.8912], ["O", 0.624, 0.3457, 0.4273], ["O", 0.0807, 0.9734, 0.4228], ["O", 0.8948, 0.5582, 0.2146], ["O", 0.4312, 0.0156, 0.7212], ["O", 0.9341, 0.0182, 0.6343], ["O", 0.7716, 0.8595, 0.6253], ["O", 0.099, 0.4813, 0.406], ["Al", 0.1918, 0.0286, 0.9973], ["Al", 0.6666, 0.3551, 0.816], ["O", 0.7527, 0.7697, 0.129], ["N", 0.0895, 0.2487, 0.2892], ["Zr", 0.2638, 0.2421, 0.2244], ["N", 0.752, 0.3693, 0.6751], ["Al", 0.0767, 0.0209, 0.573], ["O", 0.8683, 0.1185, 0.364], ["Al", 0.5081, 0.5948, 0.8499], ["Al", 0.1271, 0.7833, 0.7002], ["Zr", 0.0352, 0.4229, 0.2455], ["Al", 0.9632, 0.9306, 0.0788], ["N", 0.6118, 0.6319, 0.9768], ["O", 0.2307, 0.4448, 0.2188], ["O", 0.0624, 0.464, 0.0751], ["O", 0.7278, 0.8068, 0.8525], ["Al", 0.0049, 0.8459, 0.3542], ["Zr", 0.244, 0.4859, 0.0334], ["O", 0.1534, 0.7402, 0.8505], ["Zr", 0.7309, 0.8948, 0.2629], ["Al", 0.5342, 0.3387, 0.1905], ["O", 0.4567, 0.2024, 0.1857]]}, "structure_after_r2scan": {"lattice_angstrom": [[11.226, -0.031, 0.098], [-0.031, 11.502, 0.051], [0.098, 0.051, 11.44]], "sites_fractional": [["Al", 0.9598, 0.1667, 0.9504], ["N", 0.9997, 0.2718, 0.8283], ["Al", 0.5341, 0.1303, 0.719], ["O", 0.3487, 0.078, 0.0112], ["N", 0.3684, 0.9052, 0.5078], ["N", 0.0499, 0.072, 0.0606], ["O", 0.8524, 0.9969, 0.1654], ["Al", 0.7559, 0.649, 0.8908], ["O", 0.3572, 0.5044, 0.6764], ["Al", 0.6553, 0.6734, 0.47], ["N", 0.9629, 0.7769, 0.7276], ["Zr", 0.1464, 0.5108, 0.7101], ["N", 0.3348, 0.2774, 0.8172], ["N", 0.5892, 0.2082, 0.8475], ["Zr", 0.5874, 0.8631, 0.7219], ["N", 0.6815, 0.4046, 0.1702], ["O", 0.465, 0.4509, 0.2857], ["N", 0.1995, 0.6669, 0.6174], ["O", 0.5595, 0.7843, 0.5604], ["O", 0.6198, 0.7748, 0.3549], ["O", 0.6886, 0.565, 0.3581], ["O", 0.2061, 0.8835, 0.0533], ["O", 0.4264, 0.9, 0.2895], ["O", 0.5378, 0.5714, 0.5204], ["O", 0.44, 0.843, 0.0413], ["Al", 0.6306, 0.4823, 0.0334], ["Zr", 0.1446, 0.2712, 0.487], ["N", 0.9147, 0.2719, 0.0743], ["Al", 0.8891, 0.6838, 0.1228], ["Al", 0.7566, 0.3018, 0.0683], ["Zr", 0.3098, 0.7447, 0.9569], ["Zr", 0.3994, 0.6607, 0.6054], ["Zr", 0.9558, 0.4345, 0.9325], ["O", 0.4933, 0.3922, 0.0443], ["O", 0.2772, 0.0648, 0.2449], ["O", 0.8524, 0.8875, 0.3967], ["Al", 0.8004, 0.5266, 0.6685], ["Zr", 0.7709, 0.0189, 0.5125], ["O", 0.6075, 0.9684, 0.9033], ["O", 0.1681, 0.0652, 0.8495], ["O", 0.703, 0.5978, 0.7615], ["Al", 0.6795, 0.1032, 0.9314], ["Al", 0.7766, 0.4737, 0.2763], ["O", 0.1452, 0.4823, 0.8787], ["Zr", 0.2615, 0.9349, 0.3703], ["O", 0.7895, 0.6365, 0.5523], ["N", 0.7535, 0.4082, 0.9404], ["N", 0.9038, 0.6321, 0.9634], ["Al", 0.5638, 0.4811, 0.3995], ["O", 0.6492, 0.0336, 0.665], ["Al", 0.5149, 0.8772, 0.4261], ["O", 0.3005, 0.3164, 0.3874], ["O", 0.7449, 0.19, 0.5273], ["O", 0.1687, 0.9168, 0.6527], ["Al", 0.8826, 0.7546, 0.5882], ["Al", 0.424, 0.3728, 0.7208], ["Al", 0.6501, 0.3019, 0.567], ["Zr", 0.6158, 0.8222, 0.0141], ["Al", 0.8646, 0.2516, 0.4399], ["Al", 0.3084, 0.9943, 0.6274], ["N", 0.9767, 0.2728, 0.5484], ["O", 0.8714, 0.3655, 0.3337], ["Al", 0.9214, 0.3307, 0.6879], ["Al", 0.3175, 0.4637, 0.3408], ["Al", 0.1538, 0.7748, 0.161], ["O", 0.509, 0.2653, 0.634], ["O", 0.6329, 0.9861, 0.4063], ["O", 0.6717, 0.1758, 0.0636], ["O", 0.2666, 0.2972, 0.0542], ["N", 0.2021, 0.1253, 0.589], ["O", 0.535, 0.4435, 0.8053], ["N", 0.9907, 0.8023, 0.1802], ["N", 0.4592, 0.733, 0.7717], ["O", 0.998, 0.7448, 0.4799], ["N", 0.9579, 0.4924, 0.7196], ["O", 0.1817, 0.3595, 0.6359], ["N", 0.2233, 0.6555, 0.0845], ["O", 0.6105, 0.9534, 0.1446], ["Zr", 0.1536, 0.6496, 0.4415], ["Al", 0.9981, 0.7376, 0.8835], ["N", 0.1752, 0.786, 0.3209], ["Zr", 0.8622, 0.9288, 0.7819], ["Zr", 0.1755, 0.212, 0.7617], ["Zr", 0.4258, 0.2404, 0.9628], ["O", 0.9524, 0.8766, 0.9356], ["O", 0.3705, 0.5767, 0.9272], ["Zr", 0.4398, 0.0059, 0.1514], ["Zr", 0.9531, 0.1509, 0.204], ["O", 0.3239, 0.5881, 0.4269], ["O", 0.8364, 0.0794, 0.8912], ["O", 0.6228, 0.35, 0.4291], ["O", 0.0797, 0.9732, 0.4244], ["O", 0.8954, 0.5582, 0.2149], ["O", 0.4291, 0.0142, 0.7208], ["O", 0.932, 0.0183, 0.6358], ["O", 0.7693, 0.8607, 0.6289], ["O", 0.1007, 0.4889, 0.3998], ["Al", 0.1951, 0.0274, 0.9952], ["Al", 0.6668, 0.3545, 0.8155], ["O", 0.7522, 0.7688, 0.131], ["N", 0.0869, 0.2498, 0.2894], ["Zr", 0.2634, 0.2421, 0.2222], ["N", 0.7522, 0.3698, 0.6738], ["Al", 0.0761, 0.0178, 0.5737], ["O", 0.8682, 0.1188, 0.3646], ["Al", 0.5134, 0.5942, 0.8482], ["Al", 0.1266, 0.7811, 0.7003], ["Zr", 0.0351, 0.4246, 0.2461], ["Al", 0.9652, 0.9306, 0.0799], ["N", 0.6127, 0.6316, 0.9782], ["O", 0.2325, 0.4425, 0.2154], ["O", 0.0607, 0.4594, 0.0744], ["O", 0.7275, 0.8044, 0.8519], ["Al", 0.0051, 0.8462, 0.3557], ["Zr", 0.2451, 0.4869, 0.0313], ["O", 0.156, 0.7437, 0.8498], ["Zr", 0.7313, 0.8937, 0.2639], ["Al", 0.5317, 0.3422, 0.1924], ["O", 0.4553, 0.2063, 0.1861]]}, "run_times": ["r²SCAN and HSE06 on the channel's crystal in our DFT code (4 atoms): 11 s on 16 vCPUs (Intel Xeon).", "melt, quench and vibrations of the glass with PET-MAD, 6 runs (119 atoms): 1,091 to 1,161 s each on 4 vCPUs (Intel Xeon).", "r²SCAN relaxation of the glass in our DFT code, 6 runs (119 atoms): 146 to 546 s each on 16 vCPUs (Intel Xeon).", "levels of the glass in our DFT code, once with HSE06 and twice with dielectric-dependent PBE0, 6 runs (119 atoms): 312 to 539 s each on 16 vCPUs (Intel Xeon).", "melt and quench of the insulator on the channel with PET-MAD, 10 runs (300 atoms): 769 to 1,227 s each on 16 vCPUs (AMD EPYC, Intel Xeon).", "r²SCAN relaxation of the stack in our DFT code, 10 runs (390 atoms): 394 to 904 s each on 16 vCPUs (Intel Xeon)."]}